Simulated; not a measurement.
{"formula": "Si", "space_group": "P2_1/m", "property": "band gap under pressure", "method": {"name": "r²SCAN, from cells of slightly less and more volume with the shape and atoms relaxed, at 0 K", "program": "dft", "known_error": "In our tests of r²SCAN on nine mostly stiff crystals without moments, the gap's dE/d ln V was on average 1.0 eV from the measured one and its dE/dP 7 meV per GPa, though a soft crystal's error per GPa can be many times that."}, "caution": "Some of these results are doubtful; see the notes after them.", "values": {"gap_slope_with_pressure_meV_per_GPa": null, "gap_slope_with_log_volume_eV": null, "least_direct_gap_slope_with_log_volume_eV": 1.38, "hydrostatic_bulk_modulus_GPa": 92.0}, "measured": ["Measured on Si (diamond, Fd-3m): bulk modulus 97.9 GPa (isothermal).", "Measured on Si (cubic diamond, Fd-3m): bulk modulus 98 GPa (298 K).", "Measured on Si (diamond, Fd-3m): bulk modulus 99 GPa."], "structure": {"cell": {"a": 6.631, "b": 3.844, "c": 14.768, "beta": 98.49}, "sites": [["Si", "2e", 0.011, 0.25, 0.2871], ["Si", "2e", 0.2303, 0.25, 0.9219], ["Si", "2e", 0.2835, 0.25, 0.0832], ["Si", "2e", 0.4811, 0.25, 0.6951], ["Si", "2e", 0.5367, 0.25, 0.8586], ["Si", "2e", 0.7081, 0.25, 0.3538], ["Si", "2e", 0.8102, 0.25, 0.6527], ["Si", "2e", 0.8944, 0.25, 0.5021], ["Si", "2e", 0.9581, 0.25, 0.1277]], "relaxed_in": "r²SCAN", "starting_structure": "a calculated one from the Open Quantum Materials Database"}, "ground_state": {"method": "r²SCAN", "program": "dft", "energy_above_hull_meV_per_atom": 37, "band_gap_eV": 1.01, "magnetic_order": "none"}, "notes_on_the_results": {"notes": ["With 2% less and more volume (steps of 0.02 in ln V), and the shape and atoms relaxed, the pressure changes by +1.92 and −1.76 GPa, which is a bulk modulus of 92.0 GPa. Each 1% of volume changes a by 0.34%, b by 0.34% and c by 0.32%, and the angles too.", "The r²SCAN gap changes by −27 meV when squeezed and by +12 meV when stretched. Those make no single slope, as the bottom of the conduction bands moves to another k-point when squeezed. The squeezed side alone gives a dE/d ln V of 1.35 eV and the stretched side 0.58, and neither counts as a result.", "The least direct gap changes by −29 meV when squeezed and by +27 meV when stretched, so its dE/d ln V is 1.38 eV and its dE/dP is −15.0 meV per GPa.", "The remaining notes are on the crystal's structure and ground state.", "Another structure of this formula, a measured one (COD 4104917) in space group Fd-3m, lies 37 meV per atom below the crystal.", "At its size, the gap in r²SCAN is typically 20 to 40% too narrow, by our tests, and can be under half the real one."]}, "run_times": {"this_property": ["r²SCAN relaxation in a fixed cell, 7 runs (18 atoms, 100 k-points): from 11 s (3 steps) to 17 s (5 steps) on 16 vCPUs (AMD EPYC), summing to 98 s.", "r²SCAN single point with band energies, 3 runs (18 atoms, bands at 44 k-points): from 7 s to 9 s (both of those: 30 k-points) on 16 vCPUs (AMD EPYC), summing to 24 s.", "Together these used 33 vCPU-minutes."]}}